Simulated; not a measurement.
{"formula": "Na5PbO5", "space_group": "C2/m", "property": "band gap", "method": {"name": "HSE06, without phonons or spin–orbit coupling", "program": "dft", "known_error": "In our tests HSE06 and r²SCAN disagreed on which magnets are half-metals, as on Co₂MnSi and Co₂FeSi, and we have no test of one spin's gap against measurement."}, "notes": ["HSE06 exaggerates a metal's splitting of the spins, and can make a half-metal of one that really has no such gap, or no moments.", "The calculation keeps the crystal's symmetry, so it could miss a gap that needs orbitals or charges to order, or atoms to pair.", "The remaining notes are on the crystal's structure and ground state.", "r²SCAN can give a metal moments that are too large, or that the real one lacks, and can choose the wrong order."], "caution": "The crystal's structure or ground state is in some doubt; see the notes after the results.", "structure": {"cell": {"a": 10.779, "b": 4.591, "c": 6.513, "beta": 108.49}, "sites": [["Na", "2a", 0, 0, 0], ["Na", "4i", 0.3074, 0, 0.1778], ["Na", "4i", 0.3224, 0, 0.6428], ["Pb", "2c", 0, 0, 0.5], ["O", "2d", 0, 0.5, 0.5], ["O", "4i", 0.1406, 0, 0.3353], ["O", "4i", 0.1539, 0, 0.8129]], "relaxed_in": "r²SCAN", "starting_structure": "a calculated one from the Alexandria database"}, "values": {"band_gap_eV": 0.0, "gap_of_one_spin_eV": 2.65, "sizes_of_the_largest_moments_within_atomic_spheres_μB": {"O": 0.3}}, "ground_state": {"method": "r²SCAN", "program": "dft", "energy_above_hull_meV_per_atom": 70, "band_gap_eV": 0.0, "band_gap_with_spin_orbit_eV": 0.0, "magnetic_order": "ferromagnetic"}, "notes_on_the_results": {"notes": ["It is a half-metal in HSE06: the majority spin has a gap of 2.65 eV, with the Fermi level about 0.5 eV above the gap's lower edge.", "In r²SCAN it is a half-metal too.", "The remaining notes are on the crystal's structure and ground state.", "The ground state's Fermi level lies about 0.3 eV below a gap of about 1.5 eV, with 1 hole between them for every 11 atoms. The crystal's carriers and moments are those of holes in its anions' p bands. A functional without exact exchange spreads such holes too far, and so can a hybrid on the same symmetric structure. A real crystal would probably trap them, on single anions or in bonds between two, and not be a magnetic metal."]}, "run_times": {"this_property": ["HSE06 single point with band energies (11 atoms, 108 k-points, bands at 11 k-points, spin-polarised): 94 s on 16 vCPUs (Intel Xeon)."]}}